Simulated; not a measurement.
{"formula": "ScTaO4", "space_group": "P2/c", "property": "point defect", "of": {"defect": "interstitial H"}, "method": {"name": "DD-RSH-CAM supercell at one k-point, with the atoms relaxed from where r²SCAN left them after a search in PBEsol, and corrected for its size, with r²SCAN's changes of energy in a larger supercell of 240 atoms", "program": "VASP 6.6.1, with our DFT code for the band gap and the permittivities, and pydefect 0.10.1 for the correction", "known_error": "Hydrogen's levels were 0.13 eV from measured ones on average in eight semiconductors, though in wide gaps it came out deep where a shallow state is also seen; those tests had no larger supercell and no relaxation in the hybrid."}, "notes": ["Charges from +1 to −3 were calculated, in a supercell of 96 atoms whose images lie 11.2 Å apart. There, at one mean-value k-point, away from Γ, VASP relaxed 27 defect structures with PBEsol, and then, with r²SCAN, the best at each charge that the defect held. A relaxation stops, often at its first step in the second functional, once it is predicted to gain under 4 meV more in the first or 8 meV in the second, and that gain is counted. One that runs out of steps may have up to 50 meV left. The size correction (after Kumagai and Oba) uses a static permittivity of 19 to 28 by axis.", "The study in r²SCAN has these doubts. A charge more negative than −1 would be unusual for this defect, and isn't counted. Its last electrons may be trapped on the host's atoms beside it. Whether a charge more negative than −1 is stable isn't known, since that turns on an energy that this method can't give. The hybrid started only from its structures, so a level beside a charge of −3 isn't settled here either.", "Only its likeliest places were calculated, so a lower one may have been missed. Only the nearest neighbours are listed, so longer bonds may be left out.", "The remaining notes are on the crystal's structure and ground state.", "In a wide-gap oxide of Ti, V, Nb, Ta, Mo or W, the gap in r²SCAN is typically 0 to 15% below the measured edge of absorption, by our tests."], "caution": "Some of these results are doubtful; see the notes after them.", "structure": {"cell": {"a": 4.806, "b": 5.69, "c": 5.111, "beta": 91.41}, "sites": [["Sc", "2e", 0, 0.177, 0.25], ["Ta", "2f", 0.5, 0.6777, 0.25], ["O", "4g", 0.2358, 0.1159, 0.5944], ["O", "4g", 0.2824, 0.3932, 0.0646]], "relaxed_in": "r²SCAN", "starting_structure": "a calculated one from the Materials Project"}, "values": {"host_band_gap_eV": 7.08, "stable_charges": [1, -1], "further_charges_may_be_stable": true, "transition_levels": [{"charges": "+1/-1", "above_valence_band_eV": 5.64, "below_conduction_band_eV": 1.43}]}, "ground_state": {"method": "r²SCAN", "program": "our DFT code", "energy_above_hull_meV_per_atom": 0, "magnetic_order": "none"}, "notes_on_the_results": {"notes": ["VASP then relaxed the perfect cell and six of the defect's structures in DD-RSH-CAM, on the same lattice. The perfect cell's atoms moved by up to 0.03 Å, which gained 0.24 eV, and the defect's structures were given the same moves beforehand. The valence-band top is the perfect cell's highest level, moved by r²SCAN's step from its k-point to the true top. The gap of 7.08 eV is DD-RSH-CAM's by our DFT code on r²SCAN's structure, plus the 0.08 eV by which relaxing widened it at the cell's k-point. These values leave out spin–orbit coupling, which hardly changes the ground state's gap. DD-RSH-CAM's share of exact exchange falls from 100% at short range to 22% at long range, which is the inverse of the crystal's electronic permittivity, and is half way between at 0.3 Å. Where a band edge is made of d levels whose shell isn't full, DD-RSH-CAM's gap can be far too wide: by 1 to 3 eV in the monoxides from MnO to NiO (Liu et al., 2020, J. Phys.: Condens. Matter 32, 015502). In our tests it is 0.7 eV too wide in TiO₂, whose shell is empty, and in LiCoO₂, whose cobalt has no moment, it is 6.5 eV where HSE06 gives 4.2.", "With r²SCAN, VASP also relaxed the states that are stable or nearly so in a larger supercell, of 240 atoms whose images lie 15.4 Å apart, and corrected them likewise. That changed their energies by −0.02 eV at +1, +0.01 eV at 0, −0.02 eV at −1, +0.05 eV at −2 and +0.07 eV at −3. DD-RSH-CAM wasn't run in that cell, and its energies at those charges are given the same changes.", "As the Fermi level rises through the gap, the defect's charge seems to go from +1 to −1, then −3. (+1/−1) lies 5.64 eV above the valence-band top and 1.43 eV below the conduction-band bottom. It takes more than one electron at once, but there the charge 0 lies 0.08 eV higher, so near that a negative U isn't shown. (−1/−3) isn't settled, and came out 5.96 eV above the valence-band top and 1.11 eV below the conduction-band bottom. It takes more than one electron at once (negative U), and there the charge −2 lies 0.22 eV higher.", "Counting from the valence-band top, the study from r²SCAN's energies, in HSE06's gap of 5.8 eV, has (+1/−1) at 4.65 eV; (−1/−3) at 5.04 eV. That puts (+1/−1) 1.15 eV and (−1/−3) 0.76 eV below HSE06's conduction-band bottom. Not all of that study's levels are settled.", "At a charge of +1, it has 1 O at 0.98 Å. At a charge of −1, it has 1 Ta at 1.78 Å, 2 O at 2.00 to 2.05 Å and 1 Sc at 2.03 Å. At a charge of −3, it has 2 Ta at 1.82 to 2.13 Å, 3 O at 2.06 to 2.22 Å and 1 Sc at 2.19 Å.", "The defect's own relaxation in DD-RSH-CAM gained 0.05 eV at +1, 0.18 eV at 0, 0.02 eV at −1, 0.08 eV at −2 and 0.08 eV at −3.", "From H₂ gas at 1000 K and 1 bar, whatever else that would form, H⁺ costs −3.34 eV with the Fermi level at the valence-band top.", "The following capture's numbers are only for information, and aren't settled, since one of its two states isn't counted as stable. At a charge of −1 the defect can capture a hole from the valence-band top, which frees 5.56 eV. The atoms then rearrange, by 6.5 amu^½ Å in mass-weighted distance, and give 3.43 eV to phonons, so the emission peaks at 2.14 eV. Of that relaxation, 0.33 eV is the correction for the cell's size, mostly for the ions' polarisation beyond it. The motion and its forces are only those within the cell. An atom moves by 1.5 Å or more, so that distance is too long if a like site lies nearer. By the forces that set off that motion, the phonons' mean energy is 51 meV, and so the Huang–Rhys factor is 68. That makes the band 0.98 eV wide at half its height in the cold, and 1.13 eV at 300 K. The two states' parabolas cross 0.33 eV up, which is the classical barrier to capture without light. Any error in DD-RSH-CAM's gap passes into these energies. This capture is at the level (0/−1), 5.56 eV above the valence-band top and 1.51 eV below the conduction-band bottom. That isn't among the levels above, since the state at a charge of 0 misses being stable by 0.08 eV where it comes nearest. In that state, with one unpaired electron and 84% of the atoms' spin on one Ta, it has 1 O at 0.97 Å.", "The remaining notes are on the crystal's structure and ground state.", "Learned potentials relaxed some other structures of this formula and put them higher, and DFT didn't calculate them, so one may still be lower."]}, "run_times": {"this_property": ["Our DFT code, r²SCAN DFPT permittivity and Born charges with their ground state (12 atoms, 72 k-points, further k-points of its own for the field's response): 8 s on 16 vCPUs (AMD EPYC).", "Our DFT code, RPA@r²SCAN dielectric matrix at one q-point with its ground state (12 atoms, 4 k-points, 1,254 empty bands, 150 eV screening cutoff): 13 s on 16 vCPUs (AMD EPYC).", "Our DFT code, DD-RSH-CAM single point (12 atoms, 40 k-points): 27 s on 16 vCPUs (AMD EPYC).", "Our DFT code, DD-RSH-CAM's screened stand-in single point with band energies (12 atoms, 40 k-points, bands at 13 k-points): 79 s on 16 vCPUs (AMD EPYC).", "Our DFT code, r²SCAN single point (12 atoms, 72 k-points): 14 s on 4 vCPUs (AMD EPYC 7R43).", "Our DFT code, HSE06 single point with band energies (12 atoms, 40 k-points, bands at 13 k-points): 68 s on 16 vCPUs (AMD EPYC).", "Our DFT code, r²SCAN single point with band energies (12 atoms, 144 k-points, bands at 4 k-points): 10 s on 4 vCPUs (AMD EPYC).", "Our DFT code, r²SCAN DFPT Γ-point phonons, permittivity and Born charges with their ground state (12 atoms, 72 k-points, further k-points of its own for the field's response): 18 s on 16 vCPUs (AMD EPYC).", "pydefect, finite-size charge corrections, 44 runs: 2 to 8 s each on 4 vCPUs, summing to 2.1 min.", "Its runs, timed or not, include those on the perfect crystal, and the semilocal search for the defect's structures."]}}